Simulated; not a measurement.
{"formula": "PbSe", "space_group": "P6_3mc", "property": "surface energy and band edges", "of": {"face": "(0 0 0 1)", "terminations": ["half a plane of Se, with Pb at 2.10 Å beneath it as cut", "half a plane of Se, with Pb at 1.71 Å beneath it as cut"]}, "method": {"name": "r²SCAN+rVV10 on a slab", "program": "dft"}, "notes": ["The cut leaves half of one plane on each side, and a face that ends in a whole plane can have very different values.", "The cut breaks 19.3 Pb–Se (2.98 to 3.22 Å) bonds per nm², for the two new faces together.", "The slab's two sides differ, so its energy and stress are their means, and any pair of numbers is in the order of the terminations.", "The slab is bare and stoichiometric. A learned potential (PET-OMat) chose its cut.", "The values leave out spin–orbit coupling.", "The remaining notes are on the crystal's structure and ground state.", "Without spin–orbit coupling, the gap in r²SCAN+rVV10 of a compound of Pb, Bi or Po can be far wider than the real one, as it is in PbTe and Bi₂Te₃.", "With spin–orbit coupling a gap in r²SCAN+rVV10 is usually too narrow, so it needn't be nearer the real one than the gap without."], "caution": "Some of these results are doubtful; see the notes after them.", "structure": {"cell": {"a": 4.233, "c": 7.626}, "sites": [["Pb", "2a", 0, 0, 0], ["Se", "2b", "1/3", "2/3", 0.2242]], "relaxed_in": "r²SCAN+rVV10", "starting_structure": "a calculated one from the Alexandria database", "slab": {"atoms": 24, "thickness_A": 22.9, "surface_cell": {"a": 4.23, "b": 7.33, "gamma": 90.0}}}, "values": {"mean_surface_energy_J_per_m2": null, "ionisation_energy_eV": null, "electron_affinity_eV": null}, "ground_state": {"method": "r²SCAN+rVV10", "program": "dft", "energy_above_hull_meV_per_atom": 56, "magnetic_order": "none"}, "notes_on_the_results": {"notes": ["As cut, the slab has an electric field inside, from a polar cut or from charge that passes between its sides, and it wasn't relaxed. Another termination of this face needn't have one. Such a field tilts a slab's levels, and makes its energy depend on its thickness. So its figures are unreliable, and none is given as a value.", "The remaining notes are on the crystal's structure and ground state.", "The crystal lies 56 meV per atom above another structure of this formula, a measured one (COD 9011360) in space group Fm-3m."], "on_the_method": {"known_error": "None applies, since it gives no value."}}, "run_times": {"this_property": ["The learned potential PET-OMat, first guess at the structure, which DFT may not use (4 atoms): 10 s on 4 vCPUs (AMD EPYC).", "The learned potential PET-OMat, screening and relaxations of candidate slabs, 5 runs (at most 128 atoms): from 30 s (1 face) to 2.6 min (13 faces) on 16 vCPUs, summing to 5.0 min.", "r²SCAN+rVV10 relaxation in a fixed cell, 3 runs (18 k-points, cell with vacuum): from 17 s (16 atoms, 5 steps) to 40 s (16 atoms, 6 steps) on 16 vCPUs, summing to 84 s.", "r²SCAN+rVV10 single point, 10 runs: from 16 s (4 atoms, 280 k-points) to 2.0 min (4 atoms, 1,950 k-points) on 4 vCPUs (AMD EPYC), summing to 6.1 min.", "r²SCAN+rVV10 single point, 17 runs: from 14 s (8 atoms, 204 k-points) to 3.0 min (56 atoms, 52 k-points, cell with vacuum) on 16 vCPUs (AMD EPYC), summing to 22 min.", "r²SCAN+rVV10 single point with band energies (24 atoms, 28 k-points, bands at 26 k-points, cell with vacuum): 47 s on 16 vCPUs (AMD EPYC).", "r²SCAN+rVV10 single point with band energies (4 atoms, 196 k-points, bands at 1 k-point): 7 s on 4 vCPUs (AMD EPYC).", "HSE06 single point with band energies (4 atoms, 196 k-points, bands at 5 k-points): 49 s on 16 vCPUs (Intel Xeon).", "HSE06 single point (16 atoms, 12 k-points, cell with vacuum): 47 s on 16 vCPUs (AMD EPYC).", "Together these used 8.5 vCPU-hours.", "These runs were for 9 cuts of its faces together."]}}